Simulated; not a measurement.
{"formula": "ScS", "space_group": "Fm-3m", "property": "core-level shift in X-ray photoemission", "of": {"line": "Sc 2p", "reference": "scandium, in space group 194"}, "method": {"name": "r²SCAN without spin–orbit coupling, with a core electron lifted to the Fermi level on one atom in a supercell of 32 atoms, and the valence electrons relaxed (ΔSCF). Our own script subtracts the reference crystal's result", "program": "VASP 6.6.1", "known_error": "In our tests on 43 lines of metals it missed the measured shifts by 0.3 eV on average, and Pd's and Pt's in intermetallics were about 0.6 too high."}, "notes": ["A positive shift is a higher binding energy than the reference's. The initial-state part is from the level's depth in the ground state, and the screening part is positive where the hole is screened less well than in the reference. Satellites, vibrations and surfaces are left out.", "The level's depth is from the crystal's own cell, and the screening part from two runs of the supercell with the same settings, with the hole and without. There the hole's atom is a species of its own, and the others may have softer PAW files.", "The reference was calculated at its measured structure.", "The remaining notes are on the crystal's structure and ground state.", "A real form can lie above another if it is made at high pressure or temperature. DFT can also misrank two forms, as r²SCAN puts rutile above anatase, and hcp Co above bcc."], "caution": "The crystal's structure or ground state is in some doubt; see the notes after the results.", "values": {"binding_energy_from_the_fermi_level_eV": 399.11, "binding_energy_shift_eV": 0.81, "initial_state_part_eV": 1.14, "screening_part_eV": -0.32, "counted_from": "the Fermi level", "reference_counted_from": "the Fermi level"}, "structure": {"cell": {"a": 5.209}, "sites": [["Sc", "4a", 0, 0, 0], ["S", "4b", 0.5, 0.5, 0.5]], "relaxed_in": "r²SCAN", "starting_structure": "a calculated one from the Materials Project"}, "ground_state": {"method": "r²SCAN", "program": "our DFT code", "energy_above_hull_meV_per_atom": 16, "magnetic_order": "none"}, "notes_on_the_results": {"notes": ["The remaining notes are on the crystal's structure and ground state.", "The crystal lies 16 meV per atom above another structure of this formula, one built by analogy with a form of ScTe, in space group P6_3/mmc."]}, "run_times": {"this_property": ["VASP, r²SCAN ground state with its core levels, 2 runs (2 atoms): 18 s (18×18×18 k-mesh) and 26 s (5,200 k-points) on 16 vCPUs (AMD EPYC).", "VASP, r²SCAN ΔSCF core-level binding energy from a ground state and a core-hole run, 2 runs: 8.5 min (32 atoms, 4×4×4 k-mesh) and 11 min (36 atoms, 48 k-points) on 16 vCPUs (Intel Xeon).", "Together these used 5.4 vCPU-hours.", "Its runs, timed or not, include those on its reference."]}}